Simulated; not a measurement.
{"formula": "TbNiGa", "space_group": "Pnma", "property": "surface energy and work function", "of": {"face": "(0 0 1)", "termination": "Ga, with Ni at 0.08 Å beneath it as cut"}, "method": {"name": "r²SCAN on a slab", "program": "our DFT code", "known_error": "In our r²SCAN tests, work functions were 0.2 eV too low on average and up to 0.7 (37 faces of 16 crystals), and five elements' mean surface energies within 21% of measurement; compounds' are untested."}, "notes": ["The slab has no spin, so any moment that Ni would take up at the face is left out.", "The surface stress is rough: in our test on one face of a metal, it went from 0.8 to 1.9 N/m with the mesh and the thickness.", "The slab is bare and stoichiometric. A learned potential (PET-OMat) chose its cut and starting positions, from which r²SCAN relaxed it. A reconstruction may have been missed, and no other thickness was tried.", "The remaining notes are on the crystal's structure and ground state.", "Tb is calculated as trivalent, with its 4f electrons held in the core, so their moment and levels are left out. Its PAW file is pslibrary's, regenerated with an added f projector that was set by agreement with VASP."], "caution": "The crystal's structure or ground state is in some doubt; see the notes after the results.", "values": {"surface_energy_J_per_m2": 1.64, "work_function_eV": 4.04, "tensile_surface_stress_averaged_over_directions_N_per_m": 1.1, "outer_atoms_move_out_from_slab_middle_A": {"Ga": -0.07}}, "structure": {"cell": {"a": 6.873, "b": 4.297, "c": 7.222}, "sites": [["Tb", "4c", 0.0205, 0.25, 0.1959], ["Ni", "4c", 0.2952, 0.25, 0.9081], ["Ga", "4c", 0.1765, 0.25, 0.5805]], "relaxed_in": "r²SCAN", "starting_structure": "a calculated one from the Materials Project", "slab": {"atoms": 24, "thickness_A": 14.4, "surface_cell": {"a": 4.3, "b": 6.87, "gamma": 90.0}}}, "ground_state": {"method": "r²SCAN", "program": "our DFT code", "energy_above_hull_meV_per_atom": 0, "magnetic_order_without_4f_moments": "none"}, "notes_on_the_results": {"notes": ["The cut breaks 13.5 Ni–Ga (2.49 Å), 13.5 Tb–Ga (2.98 to 3.09 Å), 13.5 Tb–Ni (2.81 to 3.25 Å) and 6.8 Tb–Tb (3.56 Å) bonds per nm², for the two new faces together.", "Another cut of this face gives 1.66 J/m².", "The remaining notes are on the crystal's structure and ground state.", "Learned potentials relaxed some other structures of this formula and put them higher, and DFT didn't calculate them, so one may still be lower."]}, "run_times": {"this_property": ["The learned potential PET-OMat, first guess at the structure, which DFT may not use (12 atoms): 7 s on 4 vCPUs (Intel Xeon).", "The learned potential PET-OMat, screening and relaxations of candidate slabs, 3 runs (at most 112 atoms): from 37 s (1 face) to 2.8 min (13 faces) on 16 vCPUs, summing to 4.6 min.", "Our DFT code, r²SCAN relaxation in a fixed cell, 6 runs (cell with vacuum): from 25 s (24 atoms, 45 k-points, 5 steps) to 1.7 min (48 atoms, 27 k-points, 5 steps) on 16 vCPUs, summing to 5.9 min.", "Our DFT code, r²SCAN single point, 3 runs: from 66 s (12 atoms, 1,040 k-points) to 7.1 min (36 atoms, 78 k-points, cell with vacuum) on 4 vCPUs, summing to 12 min.", "Our DFT code, r²SCAN single point, 7 runs: from 29 s (12 atoms, 936 k-points) to 2.0 min (48 atoms, 52 k-points, cell with vacuum) on 16 vCPUs, summing to 8.4 min.", "Together these used 5.8 vCPU-hours.", "These runs were for 6 cuts of its faces together."]}}